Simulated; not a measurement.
{"formula": "SrSnP", "space_group": "P4/nmm", "property": "Seebeck coefficient against doping and temperature", "of": {"carriers": "electrons"}, "method": {"name": "Boltzmann equation at a constant relaxation time, on r²SCAN's bands with spin–orbit coupling and without rVV10", "program": "The DFT code and BoltzTraP2 26.3.1", "known_error": "In our tests on six undoped semimetals at 300 K, it had the wrong sign in four, and missed the measured coefficients by 9 to 177 μV/K. In later tests with the DFT code on ScAs and WSi₂, whose bands overlap by over 1 eV, it had the right signs, and missed their small coefficients by up to 7 μV/K. Our only test on a doped crystal whose bands overlap by over 0.1 eV in r²SCAN was Cu₃SbSe₄, which is really a semiconductor, and there it missed measured coefficients by up to 340 μV/K. Our checks add no k-points between the lines that a note describes, so a value can occasionally be off by several times what they show, above all where many bands cross near an edge, as in a supercell."}, "notes": ["Each mass is that of one parabolic band with as many electrons and the same conductivity or Seebeck coefficient. Those are of the electrons alone, and count the undoped crystal's own among them.", "The values without an axis are for grains of all orientations side by side.", "While one sign of carrier conducts, the coefficient depends on how the relaxation time changes with energy, and not on its length. The second set of values has scattering in proportion to the density of states, which in doped crystals missed measurements by more, nearly always falling short, and sometimes had the wrong sign. Among undoped semimetals it had the measured sign in CoSi, NbP, NbAs, TaAs and ScAs, but on r²SCAN's bands not in Fe₂VAl.", "Doping only moves the Fermi level in the static crystal's bands, which is crude at 10²¹ per cm³. Phonon drag and polarons are left out, and whether the crystal can be so doped or so heated isn't calculated."], "caution": "Some of these results are doubtful; see the notes after them.", "values": {"net_doping_per_cm3": [1e+18, 1e+19, 1e+20, 1e+21], "seebeck_coefficient_microvolt_per_K": {"300 K": [-2, -2, -2, -2], "600 K": [-6, -6, -5, -4], "900 K": [-9, -9, -9, -6]}, "seebeck_coefficient_with_scattering_by_density_of_states_microvolt_per_K": {"300 K": [-6, -6, -5, -1], "600 K": [-8, -8, -8, -7], "900 K": [-13, -13, -13, -15]}, "seebeck_coefficient_by_axis_microvolt_per_K": {"a": {"300 K": [-3, -3, -3, -2], "600 K": [-7, -7, -7, -5], "900 K": [-11, -11, -11, -8]}, "c": {"300 K": [6, 6, 7, 8], "600 K": [11, 11, 12, 18], "900 K": [20, 20, 20, 27]}}, "conductivity_over_relaxation_time_1e18_per_ohm_m_s": {"300 K": [340, 340, 340, 350], "600 K": [340, 340, 340, 350], "900 K": [330, 330, 340, 350]}, "conductivity_over_relaxation_time_by_axis_1e18_per_ohm_m_s": {"a": {"300 K": [470, 470, 480, 490], "600 K": [470, 470, 470, 490], "900 K": [470, 470, 470, 490]}, "c": {"300 K": [71, 71, 70, 64], "600 K": [70, 70, 69, 63], "900 K": [69, 69, 68, 62]}}, "undoped_seebeck_coefficient_microvolt_per_K": {"300 K": -2, "600 K": -6, "900 K": -9}, "undoped_seebeck_coefficient_with_scattering_by_density_of_states_microvolt_per_K": {"300 K": -6, "600 K": -8, "900 K": -13}, "undoped_seebeck_coefficient_by_axis_microvolt_per_K": {"a": {"300 K": -3, "600 K": -7, "900 K": -11}, "c": {"300 K": 6, "600 K": 11, "900 K": 20}}, "undoped_conductivity_over_relaxation_time_1e18_per_ohm_m_s": {"300 K": 340, "600 K": 340, "900 K": 330}, "undoped_conductivity_over_relaxation_time_by_axis_1e18_per_ohm_m_s": {"a": {"300 K": 470, "600 K": 470, "900 K": 470}, "c": {"300 K": 71, "600 K": 70, "900 K": 69}}, "undoped_carriers_of_each_sign_per_cm3": {"300 K": 3.4e+21, "600 K": 3.4e+21, "900 K": 3.4e+21}, "fermi_level_above_the_conduction_band_bottom_eV": {"300 K": [1.48, 1.49, 1.5, 1.59], "600 K": [1.49, 1.49, 1.5, 1.59], "900 K": [1.49, 1.49, 1.5, 1.59]}, "conductivity_mass_in_electron_masses": {"300 K": [0.57, 0.57, 0.57, 0.57], "600 K": [0.57, 0.57, 0.57, 0.57], "900 K": [0.57, 0.57, 0.57, 0.57]}, "seebeck_mass_in_electron_masses": {"300 K": [0.38, 0.38, 0.39, 0.54], "600 K": [0.43, 0.43, 0.44, 0.52], "900 K": [0.46, 0.46, 0.47, 0.52]}, "highest_power_factor_over_relaxation_time_1e10_W_per_m_K2_s": {"300 K": 0.19, "600 K": 1.1, "900 K": 2.8}, "doping_at_that_power_factor_per_cm3": {"300 K": 1e+17, "600 K": 1e+17, "900 K": 1e+17}, "seebeck_coefficient_at_that_power_factor_microvolt_per_K": {"300 K": -2, "600 K": -6, "900 K": -9}, "overlap_of_these_bands_eV": 3.02}, "structure": {"origin_choice": 2, "cell": {"a": 4.356, "c": 8.938}, "sites": [["Sr", "2c", 0.25, 0.25, 0.1675], ["Sn", "2c", 0.25, 0.25, 0.5517], ["P", "2c", 0.25, 0.25, 0.8264]], "relaxed_in": "r²SCAN+rVV10", "starting_structure": "a calculated one from the Materials Project"}, "ground_state": {"method": "r²SCAN+rVV10", "program": "dft", "energy_above_hull_meV_per_atom": 0, "magnetic_order": "none"}, "notes_on_the_results": {"notes": ["The undoped crystal's own electrons and holes change the coefficient by 10 μV/K or more up to 10²¹ per cm³ at 300 K, up to 10²¹ at 600 K and up to 10²¹ at 900 K, and the second set's often at heavier doping and lower temperature too. Those values hang on the overlap, and on giving electrons and holes the same relaxation time. r²SCAN can close a real gap. HSE06 gives these bands no gap.", "The bands have an overlap of 3.02 eV, against an overlap of 3.06 eV without spin–orbit coupling. A narrow gap or an overlap can change much with the method, and these results with it.", "Within 0.3 eV of their bottom, the conduction bands have minima at M (one valley). Valleys with a barrier of under 15 meV between them count as one. Where two bands cross, the interpolation can make the crossing look like a valley.", "The sums count the calculated bands' states within 1.2 eV of the band edges, with BoltzTraP2's limit on the Fermi function's argument (fd._FD_XMAX) set to 60. For the second set, our script finds the mean squared velocity at each energy in bins of 0.005 meV, on up to eight randomly shifted k-meshes.", "BoltzTraP2 interpolated the bands from 1,358 k-points that symmetry leaves distinct, and misses further points in and around the overlap by about 7 meV. The crystal's lattice planes lie up to 8.9 Å apart, so each k-point near a band edge was put on a line of 12 across the zone, at right angles to those planes. As a check, the sums were repeated with lines of half as many, and with a Fourier series that is smoother from one line to the next, and on a coarser mesh of the interpolated bands, each time with other random shifts. That changes the given tables of Seebeck coefficients and conductivities by 1% or less, with a coefficient's size taken as at least 86 μV/K and at most 500.", "If the real crystal has a gap, even HSE06 may leave it too narrow or closed, since the structure was relaxed without one, which can move the bonds that set it.", "The undoped values hang on the overlap, and the coefficient above all on the assumption that electrons and holes have the same relaxation time.", "The highest power factor is sought among the dopings of 10¹⁷ to 10²¹ per cm³ that give the coefficient the carriers' own sign, and leave the Fermi level within 0.5 eV of the overlap. At 300, 600 and 900 K it is still rising at one of those limits. At 300, 600 and 900 K its coefficient is under 100 μV/K in size, so the carriers' own conduction of heat would leave a poor thermoelectric."]}, "run_times": {"this_property": ["r²SCAN single point, 2 runs (6 atoms): 6 s (64 k-points) and 12 s (512 k-points) on 4 vCPUs (AMD EPYC).", "r²SCAN single point with band energies (6 atoms, 294 k-points, bands at 144 k-points): 14 s on 4 vCPUs (AMD EPYC).", "r²SCAN+SOC single point with band energies, 4 runs (6 atoms, 294 k-points): from 12 s (bands at 32 k-points) to 33 s (bands at 259 k-points) on 16 vCPUs (AMD EPYC), summing to 98 s.", "r²SCAN+SOC single point with band energies, 3 runs (6 atoms, 294 k-points, bands at 225 k-points): 91 s to 1.9 min each on 4 vCPUs (Intel Xeon), summing to 5.0 min.", "BoltzTraP2, band interpolation and Boltzmann transport, 4 runs (6 atoms, 12 bands): from 42 s to 95 s (both of those: 1,358 irreducible k-points) on 4 vCPUs (AMD EPYC), summing to 4.2 min.", "BoltzTraP2, band interpolation and search for valleys (6 atoms, 12 bands, 689 irreducible k-points): 15 s on 4 vCPUs (Intel Xeon).", "Together these used 66 vCPU-minutes."]}}